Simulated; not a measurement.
{"formula": "Li3Y2AcS6", "space_group": "C2/m", "property": "refractive index and optical absorption", "method": {"name": "r²SCAN by independent particles, moved to HSE06's gap, without excitons, local fields, phonons or spin–orbit coupling", "program": "dft", "known_error": "In our tests on 54 crystals with direct gaps over 1.2 eV, it missed the refractive index measured below the gap by 3% on average, while Abbe numbers were about a quarter too high, and absorption near the edge was often only half the measured."}, "notes": ["The onsets share the error of HSE06's gap. In our tests on 150 semiconductors to which it gave 1 to 4 eV, HSE06 missed the measured gap by 0.3 eV on average, and was up to about 1 eV too narrow in ionic ones.", "Coordinates of k are in the reciprocal axes of the conventional cell.", "The remaining notes are on the crystal's structure and ground state.", "The gap in r²SCAN is typically 20 to 30% too narrow, by our tests."], "values": {"refractive_index_at_long_wavelengths": 2.27, "electronic_permittivity": 5.14, "refractive_index_at_589_nm": 2.37, "refractive_index_at_589_nm_by_polarisation": {"nearly perpendicular to the ab plane": 2.31, "at 3° from a": 2.41, "along b": 2.41}, "birefringence_at_long_wavelengths": 0.086, "birefringence_at_589_nm": 0.1, "abbe_number": 16, "onset_of_direct_absorption_at_1_per_μm_eV": 3.78, "onset_above_band_gap_eV": 0.73, "onset_of_direct_absorption_at_10_per_μm_eV": 3.98, "direct_absorption_at_589_nm_per_μm": 0, "efficiency_of_an_ideal_solar_cell_0.5_μm_thick_by_direct_absorption_percent": 0.4}, "structure": {"cell": {"a": 6.991, "b": 12.24, "c": 6.593, "beta": 109.28}, "sites": [["Li", "2a", 0, 0, 0], ["Li", "4g", 0, 0.3132, 0], ["Y", "4h", 0, 0.1655, 0.5], ["Ac", "2d", 0, 0.5, 0.5], ["S", "4i", 0.2226, 0, 0.7529], ["S", "8j", 0.2452, 0.1775, 0.2496]], "relaxed_in": "r²SCAN", "starting_structure": "a calculated one from the Alexandria database"}, "ground_state": {"method": "r²SCAN", "program": "dft", "energy_above_hull_meV_per_atom": 53, "magnetic_order": "none"}, "notes_on_the_results": {"notes": ["Every transition is moved up by 0.54 eV, which makes the least direct gap 3.54 eV, as in HSE06. The band gap in HSE06 is 3.06 eV, and without phonons nothing is absorbed between the two.", "The transition across r²SCAN's least direct gap, at a point near k = (0.02, 0.78, −0.04), is weak: its Kane energy 2|p|²/m is 0.06 eV, as a mean over polarisations. The first transition at that point whose mean Kane energy is 1 eV or more lies 0.40 eV higher.", "Some polarisation reaches 1 per μm at 3.68 eV, and at 3.86 eV all of them do, a spread of 0.18 eV. The first polarisation lies at 9° from c and the last along b, 90° apart.", "Up to 11 eV, the mean ε₂, smoothed by 0.1 eV, has peaks of 6.9 at 4.7 eV and 9.4 at 7.0 eV.", "Sunlight (AM1.5G) offers 1.6 mA/cm² above the band gap of 3.06 eV, of which a film 500 nm thick on a mirror, with no reflection at its front, absorbs 0.2 by direct transitions. With only the radiative loss of a perfect absorber with that gap, a film's efficiency would be 0.4%. With so indirect a gap a real film also absorbs with a phonon's help, as silicon does, and could be far more efficient."]}, "run_times": {"this_property": ["HSE06 single point with band energies (12 atoms, 36 k-points, bands at 5 k-points): 26 s on 16 vCPUs (Intel Xeon).", "r²SCAN single point with independent-particle optics, 2 runs (12 atoms, 80 k-points): 38 s (1 k-point for the optics, 46 empty bands) and 22 min (73 empty bands, k·p interpolation between the k-points) on 4 vCPUs (Intel Xeon).", "Together these used 97 vCPU-minutes."]}}